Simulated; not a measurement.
{"formula": "ReTeSCl4", "space_group": "I-4", "property": "band gap", "method": {"name": "HSE06, without phonons or spin–orbit coupling, but for the values that name the coupling", "program": "dft", "known_error": ""}, "notes": ["The change that spin–orbit coupling makes to the gap is from HSE06 made self-consistent with it."], "values": {"band_gap_eV": 3.3, "gap_type": "direct", "valence_top_at": "Γ", "conduction_bottom_at": "Γ", "least_direct_gap_eV": 3.3, "band_gap_with_spin_orbit_eV": 3.0, "least_direct_gap_with_spin_orbit_eV": 3.0}, "structure": {"cell": {"a": 10.836, "c": 13}, "sites": [["Re", "8g", 0.0246, 0.1218, 0.0752], ["Te", "8g", 0.1892, 0.3006, 0.133], ["S", "8g", 0.0341, 0.1691, 0.9025], ["Cl", "8g", 0.0469, 0.1461, 0.2623], ["Cl", "8g", 0.0719, 0.6741, 0.0906], ["Cl", "8g", 0.1098, 0.7681, 0.5182], ["Cl", "8g", 0.13, 0.3073, 0.6796]], "relaxed_in": "r²SCAN+rVV10", "starting_structure": "a calculated one from the Materials Project"}, "ground_state": {"method": "r²SCAN+rVV10", "program": "dft", "energy_above_hull_meV_per_atom": 0, "band_gap_eV": 2.64, "band_gap_with_spin_orbit_eV": 2.39, "magnetic_order": "none"}, "run_times": {"this_property": ["HSE06 single point with band energies (28 atoms, 16 k-points, bands at 2 k-points): 44 s on 32 vCPUs (Intel Xeon).", "HSE06 single point with band energies (28 atoms, 2×2×2 k-mesh, bands at 1 k-point): 26 s on 16 vCPUs (Intel Xeon).", "HSE06+SOC single point with band energies (28 atoms, 2×2×2 k-mesh, bands at 1 k-point): 1.8 min on 32 vCPUs (Intel Xeon).", "Together these used 87 vCPU-minutes."]}}